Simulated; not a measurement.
{"material": "monolayer GaS on ZrSiS", "family": "contacts to monolayer semiconductors", "design": {"channel": "GaS", "contact": "ZrSiS", "face": null}, "system": "monolayer GaS on ZrSiS", "channel": "GaS", "contact": "ZrSiS", "contact_structure": "ZrSiS type", "contact_face": "(001)", "method": "One unstrained sheet on a slab of the contact, relaxed in r²SCAN+rVV10 by our DFT code, with 0.1 eV of Gaussian smearing, from a structure that the learned potential PET-MAD had chosen and relaxed. The free sheet's HSE06 band edges, with spin–orbit shifts from r²SCAN in VASP, are placed by the electrostatic potential at the sheet's innermost atoms. The values are the cells' weighted mean.", "check_against_measurements": {"summary": "Against published spectra of 18 monolayers on clean conductors (such as those of Bruix et al.), hole barriers were 0.20 eV off (root mean square, and 0.64 at worst), and the change from one channel to another 0.13 eV off, while three monolayer transistors' electron barriers (Xing et al. and Liu et al.) were 0.16 to 0.63 eV under the calculated ones. The change from one contact to another is much less sure: in those spectra it was 0.23 eV off, no better than predicting no change (0.20), and in devices, mostly of thicker flakes that were calculated as one sheet, it was 0.34 eV off against 0.42, a gain that rests on one laboratory's series, with only 5 of 14 large calculated changes measured at half their size or more. One more measured contact gave no result, as its relaxation didn't settle. A later comparison, with one spectrum each of MoSSe, WSSe, PtTe₂, phosphorene, arsenene and PbI₂ (such as that of Sakano et al.), was worse: their hole barriers were 0.38 eV off (0.73 for phosphorene), and a change of channel 0.41 eV, against 0.73 for predicting none. Beyond those, only the dichalcogenides of Mo and W, PtSe₂, InSe and GaSe were compared. The other properties, the metallic compounds and most of the other contacts weren't.", "properties": {"electron barrier": {"bar": "missed, with an error of 0.23 eV in a change of contact in spectra, against 0.20 for predicting no change, though it met the bar in devices and, over all the spectra, for a change of channel", "least_change_taken_as_resolved": "0.45 eV"}, "hole barrier": {"bar": "missed, with an error of 0.23 eV in a change of contact in spectra, against 0.20 for predicting no change, though it met the bar in devices and, over all the spectra, for a change of channel", "least_change_taken_as_resolved": "0.45 eV"}}, "failed": {"a barrier's change between two contacts, against spectra": "an error in a change of 0.23 eV, against a bar of 0.40 and 0.20 for predicting no change, though it beat that against devices"}}, "limits": "This is an ideal, clean and static contact to an undoped sheet, unlike a metal that is evaporated straight onto one. The free sheet's edges are moved rigidly, which leaves out the contact's screening of the gap and the mixing of their states. Barriers read from transistors can be far lower. Only pure Fe, Co and Ni have spin, and no charge density wave is looked for, though a contact's free top layer can relax into one. The sheet can shift one thin slab's work function by up to about 0.3 eV.", "definitions": "The electron barrier is the sheet's conduction edge less the Fermi level, and the hole barrier the Fermi level less its valence edge. The spacing is between the two facing planes of atoms. The work of separation parts the two without letting either relax.", "free_sheet": {"structure": "GaSe type", "lattice_A": [3.576, 3.576], "ionisation_energy_eV": 6.808, "electron_affinity_eV": 3.534}, "values": {"electron_barrier_eV": 1.264, "hole_barrier_eV": 2.01, "work_function_of_slab_underside_eV": 4.82, "vacuum_level_change_on_adding_sheet_eV": -0.018, "rigid_work_of_separation_J_per_m2": 0.251, "spacing_between_outer_planes_A": 3.355}, "cells": [{"contact_thickness": "2 layers", "contact_strains": [0.0086, -0.0018], "area_A2": 88.59, "weight": 1, "values": {"electron_barrier_eV": 1.264, "hole_barrier_eV": 2.01, "work_function_of_slab_underside_eV": 4.82, "vacuum_level_change_on_adding_sheet_eV": -0.018, "rigid_work_of_separation_J_per_m2": 0.251, "spacing_between_outer_planes_A": 3.355}, "largest_force_eV_per_A": 0.005, "structure_from_learned_potential": {"cell_A": [[3.576, 0.0, 0.0], [0.0, 24.775, 0.0], [0.0, 0.0, 36.491]], "symbols": ["Ga", "Ga", "S", "S", "Ga", "Ga", "S", "S", "Ga", "Ga", "S", "S", "Ga", "Ga", "S", "S", "Ga", "Ga", "S", "S", "Ga", "Ga", "S", "S", "Ga", "Ga", "S", "S", "Ga", "Ga", "S", "S", "S", "S", "S", "S", "S", "S", "S", "Zr", "Zr", "Zr", "Zr", "Zr", "Zr", "Zr", "Si", "Si", "Si", "Si", "Si", "Si", "Si", "Si", "Si", "Si", "Si", "Si", "Si", "Si", "Zr", "Zr", "Zr", "Zr", "Zr", "Zr", "Zr", "S", "S", "S", "S", "S", "S", "S", "S", "S", "S", "S", "S", "S", "S", "Zr", "Zr", "Zr", "Zr", "Zr", "Zr", "Zr", "Si", "Si", "Si", "Si", "Si", "Si", "Si", "Si", "Si", "Si", "Si", "Si", "Si", "Si", "Zr", "Zr", "Zr", "Zr", "Zr", "Zr", "Zr", "S", "S", "S", "S", "S", "S", "S"], "positions_A": [[2.507, 9.692, 28.186], [2.511, 9.716, 25.737], [2.499, 11.727, 29.322], [2.487, 11.814, 24.708], [4.287, 12.782, 28.267], [4.279, 12.821, 25.819], [4.294, 14.817, 29.416], [4.302, 14.919, 24.813], [2.507, 15.883, 28.37], [2.511, 15.915, 25.924], [2.504, 17.934, 29.49], [2.494, 17.984, 24.874], [4.293, 18.979, 28.417], [4.285, 18.986, 25.971], [4.296, 21.06, 29.481], [4.302, 21.033, 24.88], [2.508, 22.087, 28.389], [2.512, 22.069, 25.944], [2.502, 24.182, 29.416], [2.494, 24.096, 24.802], [4.291, 25.184, 28.302], [4.285, 25.151, 25.854], [4.294, 27.281, 29.318], [4.3, 27.188, 24.719], [2.507, 28.285, 28.21], [2.51, 28.258, 25.761], [2.499, 30.361, 29.259], [2.486, 30.311, 24.636], [4.287, 31.37, 28.159], [4.278, 31.367, 25.706], [4.293, 33.426, 29.252], [4.303, 33.455, 24.651], [-0.009, 21.238, 21.343], [0.01, 17.689, 21.35], [-0.004, 14.143, 21.345], [0.004, 10.607, 21.351], [0.002, 7.077, 21.35], [-0.004, 3.546, 21.347], [0.008, 0.008, 21.346], [1.79, 19.464, 20.391], [1.791, 15.921, 20.39], [1.79, 12.38, 20.392], [1.791, 8.846, 20.39], [1.789, 5.312, 20.393], [1.791, 1.775, 20.39], [1.789, 23.01, 20.389], [0.0, 19.465, 18.229], [0.001, 15.924, 18.229], [0.0, 12.384, 18.229], [0.0, 8.846, 18.228], [0.0, 5.31, 18.229], [0.0, 1.772, 18.228], [-0.0, 23.007, 18.228], [1.787, 21.236, 18.226], [1.788, 17.693, 18.227], [1.788, 14.152, 18.226], [1.788, 10.614, 18.226], [1.788, 7.078, 18.226], [1.787, 3.542, 18.226], [1.788, 0.003, 18.226], [0.0, 21.236, 16.058], [0.0, 17.696, 16.058], [0.0, 14.157, 16.058], [0.0, 10.618, 16.058], [0.0, 7.078, 16.058], [0.0, 3.539, 16.058], [0.0, 0.0, 16.058], [1.788, 19.466, 15.171], [1.788, 15.927, 15.171], [1.788, 12.387, 15.171], [1.788, 8.848, 15.171], [1.788, 5.309, 15.171], [1.788, 1.77, 15.171], [1.788, 23.005, 15.171], [0.0, 21.236, 13.186], [0.0, 17.696, 13.186], [0.0, 14.157, 13.186], [0.0, 10.618, 13.186], [0.0, 7.078, 13.186], [0.0, 3.539, 13.186], [0.0, 0.0, 13.186], [1.788, 19.466, 12.299], [1.788, 15.927, 12.299], [1.788, 12.387, 12.299], [1.788, 8.848, 12.299], [1.788, 5.309, 12.299], [1.788, 1.77, 12.299], [1.788, 23.005, 12.299], [0.0, 19.466, 10.126], [0.0, 15.927, 10.126], [0.0, 12.387, 10.126], [0.0, 8.848, 10.126], [0.0, 5.309, 10.126], [0.0, 1.77, 10.126], [0.0, 23.005, 10.126], [1.788, 21.236, 10.126], [1.788, 17.696, 10.126], [1.788, 14.157, 10.126], [1.788, 10.618, 10.126], [1.788, 7.078, 10.126], [1.788, 3.539, 10.126], [1.788, 0.0, 10.126], [0.0, 21.236, 7.956], [0.0, 17.696, 7.956], [0.0, 14.157, 7.956], [0.0, 10.618, 7.956], [0.0, 7.078, 7.956], [0.0, 3.539, 7.956], [0.0, 0.0, 7.956], [1.788, 19.466, 7.0], [1.788, 15.927, 7.0], [1.788, 12.387, 7.0], [1.788, 8.848, 7.0], [1.788, 5.309, 7.0], [1.788, 1.77, 7.0], [1.788, 23.005, 7.0]]}, "structure_after_dft": {"cell_A": [[3.576, 0.0, 0.0], [0.0, 24.775, 0.0], [0.0, 0.0, 36.491]], "symbols": ["Ga", "Ga", "S", "S", "Ga", "Ga", "S", "S", "Ga", "Ga", "S", "S", "Ga", "Ga", "S", "S", "Ga", "Ga", "S", "S", "Ga", "Ga", "S", "S", "Ga", "Ga", "S", "S", "Ga", "Ga", "S", "S", "S", "S", "S", "S", "S", "S", "S", "Zr", "Zr", "Zr", "Zr", "Zr", "Zr", "Zr", "Si", "Si", "Si", "Si", "Si", "Si", "Si", "Si", "Si", "Si", "Si", "Si", "Si", "Si", "Zr", "Zr", "Zr", "Zr", "Zr", "Zr", "Zr", "S", "S", "S", "S", "S", "S", "S", "S", "S", "S", "S", "S", "S", "S", "Zr", "Zr", "Zr", "Zr", "Zr", "Zr", "Zr", "Si", "Si", "Si", "Si", "Si", "Si", "Si", "Si", "Si", "Si", "Si", "Si", "Si", "Si", "Zr", "Zr", "Zr", "Zr", "Zr", "Zr", "Zr", "S", "S", "S", "S", "S", "S", "S"], "positions_A": [[2.512, 9.698, 28.11], [2.517, 9.72, 25.671], [2.5, 11.726, 29.248], [2.491, 11.821, 24.654], [4.287, 12.787, 28.205], [4.283, 12.823, 25.766], [4.298, 14.814, 29.355], [4.307, 14.925, 24.776], [2.511, 15.884, 28.32], [2.516, 15.916, 25.886], [2.501, 17.93, 29.439], [2.493, 17.988, 24.845], [4.288, 18.979, 28.378], [4.285, 18.985, 25.944], [4.298, 21.057, 29.438], [4.305, 21.031, 24.86], [2.511, 22.085, 28.354], [2.514, 22.063, 25.921], [2.501, 24.182, 29.367], [2.494, 24.083, 24.774], [4.288, 25.18, 28.255], [4.285, 25.14, 25.818], [4.298, 27.282, 29.249], [4.306, 27.169, 24.674], [2.511, 28.281, 28.142], [2.514, 28.248, 25.704], [2.5, 30.363, 29.173], [2.491, 30.301, 24.582], [4.287, 31.374, 28.08], [4.284, 31.365, 25.638], [4.299, 33.428, 29.166], [4.31, 33.455, 24.592], [-0.013, 21.24, 21.36], [0.012, 17.69, 21.37], [-0.011, 14.145, 21.362], [0.005, 10.609, 21.367], [0.0, 7.078, 21.364], [-0.008, 3.549, 21.362], [0.011, 0.011, 21.368], [1.787, 19.465, 20.4], [1.789, 15.923, 20.4], [1.786, 12.382, 20.401], [1.79, 8.846, 20.4], [1.785, 5.312, 20.401], [1.789, 1.774, 20.4], [1.787, 23.009, 20.4], [-0.0, 19.465, 18.244], [0.0, 15.925, 18.244], [-0.001, 12.385, 18.243], [0.0, 8.847, 18.242], [-0.001, 5.31, 18.242], [0.0, 1.771, 18.243], [-0.0, 23.007, 18.244], [1.787, 21.236, 18.237], [1.789, 17.695, 18.237], [1.787, 14.154, 18.237], [1.788, 10.616, 18.236], [1.788, 7.078, 18.235], [1.787, 3.541, 18.236], [1.789, 0.002, 18.237], [0.0, 21.236, 16.053], [0.0, 17.696, 16.053], [0.0, 14.157, 16.053], [0.0, 10.618, 16.053], [0.0, 7.078, 16.053], [0.0, 3.539, 16.053], [0.0, 0.0, 16.053], [1.788, 19.466, 15.184], [1.788, 15.927, 15.184], [1.788, 12.387, 15.184], [1.788, 8.848, 15.184], [1.788, 5.309, 15.184], [1.788, 1.77, 15.184], [1.788, 23.005, 15.184], [0.0, 21.236, 13.212], [0.0, 17.696, 13.212], [0.0, 14.157, 13.212], [0.0, 10.618, 13.212], [0.0, 7.078, 13.212], [0.0, 3.539, 13.212], [0.0, 0.0, 13.212], [1.788, 19.466, 12.343], [1.788, 15.927, 12.343], [1.788, 12.387, 12.343], [1.788, 8.848, 12.343], [1.788, 5.309, 12.343], [1.788, 1.77, 12.343], [1.788, 23.005, 12.343], [0.0, 19.466, 10.157], [0.0, 15.927, 10.157], [0.0, 12.387, 10.157], [0.0, 8.848, 10.157], [0.0, 5.309, 10.157], [0.0, 1.77, 10.157], [0.0, 23.005, 10.157], [1.788, 21.236, 10.157], [1.788, 17.696, 10.157], [1.788, 14.157, 10.157], [1.788, 10.618, 10.157], [1.788, 7.078, 10.157], [1.788, 3.539, 10.157], [1.788, 0.0, 10.157], [0.0, 21.236, 7.996], [0.0, 17.696, 7.996], [0.0, 14.157, 7.996], [0.0, 10.618, 7.996], [0.0, 7.078, 7.996], [0.0, 3.539, 7.996], [0.0, 0.0, 7.996], [1.788, 19.466, 7.025], [1.788, 15.927, 7.025], [1.788, 12.387, 7.025], [1.788, 8.848, 7.025], [1.788, 5.309, 7.025], [1.788, 1.77, 7.025], [1.788, 23.005, 7.025]]}}], "run_times": ["starting structure from the learned potential PET-MAD (116 atoms): 59 s on 16 vCPUs (AMD EPYC).", "r²SCAN+rVV10 relaxation in our DFT code (116 atoms): 399 s on 60 vCPUs (AMD EPYC).", "r²SCAN+rVV10 single point in our DFT code (116 atoms): 411 s on 60 vCPUs (Intel Xeon).", "r²SCAN+rVV10 single points on the whole and its two parts in our DFT code (116 atoms): 145 s on 60 vCPUs (AMD EPYC)."]}